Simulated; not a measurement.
{"formula": "Eu3Ga2As4", "space_group": "C2/c", "property": "relaxed structure and formation energy", "method": {"name": "r²SCAN+rVV10", "program": "dft"}, "notes": ["A learned potential took the relaxation's first steps, and DFT finished it. No distortion of lower symmetry was looked for, except any that an order of spins or orbitals brings, so the crystal may be unstable against one.", "The hull is built from a list of measured and predicted phases of these elements, in the same method. Most of those were relaxed by a learned potential and then loosely by DFT, which in a few left the potential's cell as it was.", "A label such as Eu1 counts that element's sites, in the structure's order.", "Our list of phases has no other structure of this formula, so none was compared.", "r²SCAN can make the volume of a compound of divalent Eu 5% too small."], "caution": "Some of these results are doubtful; see the notes after them.", "values": {"formation_energy_eV_per_atom": -1.056, "energy_above_hull_meV_per_atom": 31, "cohesive_energy_eV_per_atom": 3.89, "band_gap_eV": 0.0, "states_at_fermi_level_per_eV_per_atom": 0.07, "unenhanced_sommerfeld_coefficient_mJ_per_K2_per_mol_of_atoms": 0.16, "density_g_per_cm3": 6.54, "volume_Å3_per_atom": 25.25, "magnetic_order": "ferromagnetic", "kind_of_order_is_decided_in_this_method": true, "net_moment_μB_per_formula_unit": 21.0, "dimensions_of_bonding": 3, "is_polar": false, "nearest_neighbours_Å": {"Ga–As": 2.45, "Eu–As": 2.96}, "neighbours": {"Eu1": "6 As (2 at 2.96, 2 at 3.06 and 2 at 3.14 Å), 4 Ga (2 at 3.46 and 2 at 3.72 Å) and 2 Eu at 3.76 Å [EuAs₆ octahedron, angles 78 to 100°]", "Eu2": "6 As at 3.00 to 3.39 Å, 2 Ga at 3.47 and 3.67 Å and 1 Eu at 3.76 Å [EuAs₆ octahedron, uneven bonds, angles 77 to 103°]", "Ga": "4 As at 2.45 to 2.54 Å, 1 Ga at 3.16 Å and 2 Eu at 3.46 and 3.47 Å [GaAs₄ tetrahedron, angles 101 to 120°]", "As1": "2 Ga at 2.52 and 2.54 Å (77° apart) and 5 Eu at 3.09 to 3.39 Å", "As2": "2 Ga at 2.45 and 2.47 Å (115° apart) and 4 Eu at 2.96 to 3.06 Å"}, "lowest_mixture_of_other_formulas": [{"formula": "Eu5Ga2As6", "space_group": "Pbam", "share_of_atoms": 0.722, "formation_energy_eV_per_atom": -1.201, "structure_is_by_analogy": true}, {"formula": "EuGa2As2", "space_group": "P2/m", "share_of_atoms": 0.278, "formation_energy_eV_per_atom": -0.79, "structure_is_from": "the Materials Project"}], "energy_above_that_mixture_meV_per_atom": 31}, "measured": ["Measured: density 6.327 g/cm³ (monoclinic, single crystal, 200 K, calculated from X-ray cell)."], "structure": {"cell": {"a": 13.216, "b": 10.342, "c": 6.653, "beta": 91.5}, "sites": [["Eu", "4e", 0, 0.101, 0.25], ["Eu", "8f", 0.1215, 0.3748, 0.9745], ["Ga", "8f", 0.2037, 0.1212, 0.5868], ["As", "8f", 0.1134, 0.3269, 0.4773], ["As", "8f", 0.1538, 0.0887, 0.9359]], "relaxed_in": "r²SCAN+rVV10", "before_relaxation": {"source": "a calculated one from the Materials Project", "space_group": "C2/c", "cell": {"a": 13.386, "b": 10.493, "c": 6.775, "beta": 91.16}, "sites": [["Eu", "4e", 0, 0.1004, 0.25], ["Eu", "8f", 0.1223, 0.3746, 0.9688], ["Ga", "8f", 0.2036, 0.1217, 0.5844], ["As", "8f", 0.1121, 0.3272, 0.4754], ["As", "8f", 0.1539, 0.089, 0.9334]]}}, "notes_on_the_results": {"notes": ["The states at the Fermi level are averaged over about 0.1 eV. Its bands overlap so little that this average may be what gives it most of them, so they and the Sommerfeld coefficient are only rough.", "Through its 6 As, Eu1 shares faces with 2 Eu, edges with 2 Eu and 4 Ga, and corners with 10 Eu (Eu–As–Eu 123 to 143°) and 4 Ga. Through its 6 As, Eu2 shares a face with 1 Eu, edges with 6 Eu and 3 Ga, and corners with 7 Eu (Eu–As–Eu 123 to 163°) and 6 Ga. Through its 4 As, Ga shares edges with 5 Eu and 1 Ga, and corners with 8 Eu and 2 Ga (Ga–As–Ga 115°).", "The formation energy is relative to distorted bcc Eu (antiferromagnetic in r²SCAN+rVV10), α-Ga and grey As.", "The relaxed crystal is itself among the listed phases, one from the Materials Project, and the Materials Project or the COD lists a sample in its space group.", "It has no gap, as the valence and conduction bands overlap, by at least 0.09 eV. r²SCAN puts europium's filled 4f states too high, which often closes a gap, and then makes its magnetic order unreliable. In that functional the crystal's electrons nearly fill whole bands, so the real one may well be a semiconductor.", "r²SCAN+rVV10 can choose the wrong magnetic order in a metal."], "on_the_method": {"known_error": "On compounds with a large volume per atom in our tests, it missed measured formation enthalpies by 0.06 eV per atom and volumes by 1.7% on average. Its competing phases and elements may have used any of our builds. Put on one zero, their energies agreed within 0.13 meV per atom in nine of ten, but about one magnetic run in fifty ended in another state."}}, "run_times": {"relaxation_and_ground_state": ["r²SCAN+rVV10 single point, 13 runs (spin-polarised): from 12 s (18 atoms, 24 k-points) to 2.1 min (36 atoms, 96 k-points) on 16 vCPUs (AMD EPYC), summing to 8.7 min.", "r²SCAN+rVV10 relaxation (18 atoms, 90 k-points, spin-polarised, 5 steps): 54 s on 16 vCPUs (AMD EPYC).", "r²SCAN+rVV10 single point with band energies, 5 runs (18 atoms, 192 k-points, spin-polarised): from 57 s (bands at 16 k-points) to 1.9 min (bands at 156 k-points) on 16 vCPUs (AMD EPYC), summing to 6.4 min.", "Together these used 4.3 vCPU-hours."]}}